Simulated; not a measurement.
{"formula": "C6H14O", "space_group": "C2/m", "property": "electric field gradients and quadrupole couplings", "method": {"name": "r²SCAN+rVV10", "program": "dft", "known_error": "In our tests on 74 crystals, 83 quadrupole couplings of various elements lay typically 10% from the measured ones, and within 25% four times in five, though small ones can be far off."}, "notes": ["The gradients are for atoms at rest. Vzz is the tensor's principal value of largest size. A coupling is the size of eQVzz/h, for the isotope's tabulated quadrupole moment Q (Stone, IAEA, INDC(NDS)-0833, 2021). A site's number counts its element's sites in the structure's order.", "Our tests had no ²H. Where water or a CH₃, NH₃ or NH₄ group turns, a measured coupling is an average, and can be far smaller.", "The remaining notes are on the crystal's structure and ground state.", "In a crystal of molecules, the gap in r²SCAN+rVV10 was typically 35 to 45% narrower than by G₀W₀ in our tests."], "caution": "Some of these results are doubtful; see the notes after them.", "values": {"sites": {"C1": {"Vzz_1e21_V_per_m2": 0.47, "asymmetry": 0.19}, "C2": {"Vzz_1e21_V_per_m2": 3.47, "asymmetry": 0.07}, "C3": {"Vzz_1e21_V_per_m2": 3.59, "asymmetry": 0.02}, "C4": {"Vzz_1e21_V_per_m2": 0.4, "asymmetry": 0.71}, "C5": {"Vzz_1e21_V_per_m2": -0.42, "asymmetry": 0.9}, "H1": {"Vzz_1e21_V_per_m2": 2.83, "asymmetry": 0.02, "isotope": "2H", "quadrupole_coupling_size_MHz": 0.196, "highest_NQR_line_MHz": 0.148}, "H2": {"Vzz_1e21_V_per_m2": 2.84, "asymmetry": 0.03, "isotope": "2H", "quadrupole_coupling_size_MHz": 0.196, "highest_NQR_line_MHz": 0.148}, "H3": {"Vzz_1e21_V_per_m2": 2.82, "asymmetry": 0.03, "isotope": "2H", "quadrupole_coupling_size_MHz": 0.195, "highest_NQR_line_MHz": 0.148}, "H4": {"Vzz_1e21_V_per_m2": 2.83, "asymmetry": 0.02, "isotope": "2H", "quadrupole_coupling_size_MHz": 0.195, "highest_NQR_line_MHz": 0.148}, "H5": {"Vzz_1e21_V_per_m2": 2.81, "asymmetry": 0.02, "isotope": "2H", "quadrupole_coupling_size_MHz": 0.194, "highest_NQR_line_MHz": 0.147}, "H6": {"Vzz_1e21_V_per_m2": 2.7, "asymmetry": 0.02, "isotope": "2H", "quadrupole_coupling_size_MHz": 0.187, "highest_NQR_line_MHz": 0.141}, "H7": {"Vzz_1e21_V_per_m2": 2.81, "asymmetry": 0.02, "isotope": "2H", "quadrupole_coupling_size_MHz": 0.194, "highest_NQR_line_MHz": 0.146}, "H8": {"Vzz_1e21_V_per_m2": 2.66, "asymmetry": 0.06, "isotope": "2H", "quadrupole_coupling_size_MHz": 0.184, "highest_NQR_line_MHz": 0.14}, "O": {"Vzz_1e21_V_per_m2": -18.4, "asymmetry": 0.97, "Vzz_axis": "along b", "isotope": "17O", "quadrupole_coupling_size_MHz": 11.4, "highest_NQR_line_MHz": 3.03}}}, "structure": {"cell": {"a": 14.617, "b": 7.4, "c": 6.041, "beta": 101.94}, "sites": [["C", "4i", 0.0975, 0, 0.2558], ["C", "4i", 0.2029, 0, 0.3243], ["C", "4i", 0.3391, 0, 0.1487], ["C", "4i", 0.3516, 0, 0.9048], ["C", "8j", 0.1178, 0.3302, 0.7287], ["H", "4i", 0.0664, 0, 0.4053], ["H", "4i", 0.4256, 0, 0.8974], ["H", "8j", 0.0435, 0.3239, 0.7325], ["H", "8j", 0.073, 0.1192, 0.1545], ["H", "8j", 0.1229, 0.3312, 0.5508], ["H", "8j", 0.1519, 0.2091, 0.8105], ["H", "8j", 0.1813, 0.38, 0.1823], ["H", "8j", 0.2272, 0.1192, 0.4282], ["O", "4i", 0.2387, 0, 0.1237]], "relaxed_in": "r²SCAN+rVV10", "starting_structure": "a measured one from the Crystallography Open Database"}, "ground_state": {"method": "r²SCAN+rVV10", "program": "dft", "energy_above_hull_meV_per_atom": 78, "magnetic_order": "none"}, "notes_on_the_results": {"notes": ["By Löwdin's projections, O's p orbital along the axis of Vzz holds 1.89 electrons, and the two across it 1.43 each on average. These counts move charge from anions to cations, so they compare only between sites with like neighbours, and to about 0.03 electron. In our tests such counts followed large changes of a gradient, but not always those of about 10%.", "Where the asymmetry is near 1, Vzz's sign and axis say little.", "The remaining notes are on the crystal's structure and ground state.", "Its volume ends 9% smaller than in the measured structure from which it began. The calculation leaves out thermal and zero-point expansion."]}, "run_times": {"this_property": ["r²SCAN+rVV10 single point with electric field gradients (42 atoms, 120 k-points): 9 s on 16 vCPUs (AMD EPYC).", "r²SCAN+rVV10 single point (42 atoms, 120 k-points): 13 s on 16 vCPUs (AMD EPYC).", "Together these used 5.9 vCPU-minutes."]}}